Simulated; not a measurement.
{"formula": "CsYBeSe3", "space_group": "Cmcm", "property": "refractive index and optical absorption", "method": {"name": "r²SCAN+rVV10 by independent particles, moved to HSE06's gap, without excitons, local fields, phonons or spin–orbit coupling", "program": "dft", "known_error": "In our tests on 54 crystals with direct gaps over 1.2 eV, it missed the refractive index measured below the gap by 3% on average, while Abbe numbers were about a quarter too high, and absorption near the edge was often only half the measured."}, "notes": ["The onsets share the error of HSE06's gap. In our tests on 150 semiconductors to which it gave 1 to 4 eV, HSE06 missed the measured gap by 0.3 eV on average, and was up to about 1 eV too narrow in ionic ones.", "Coordinates of k are in the reciprocal axes of the conventional cell.", "The remaining notes are on the crystal's structure and ground state.", "The gap in r²SCAN+rVV10 is typically 20 to 30% too narrow, by our tests."], "caution": "Some of these results are doubtful; see the notes after them.", "values": {"refractive_index_at_long_wavelengths": 2.24, "electronic_permittivity": 5.0, "refractive_index_at_589_nm": 2.35, "refractive_index_at_589_nm_by_polarisation": {"along a": 2.4, "along b": 2.26, "along c": 2.39}, "birefringence_at_long_wavelengths": 0.101, "birefringence_at_589_nm": 0.139, "abbe_number": 14, "onset_of_direct_absorption_at_1_per_μm_eV": 3.06, "onset_above_band_gap_eV": 0.13, "onset_of_direct_absorption_at_10_per_μm_eV": 3.71, "direct_absorption_at_589_nm_per_μm": 0, "efficiency_of_an_ideal_solar_cell_0.5_μm_thick_by_direct_absorption_percent": 3.6}, "structure": {"cell": {"a": 4.027, "b": 15.787, "c": 10.791}, "sites": [["Cs", "4c", 0, 0.2633, 0.25], ["Y", "4a", 0, 0, 0], ["Be", "4c", 0, 0.5421, 0.25], ["Se", "4c", 0, 0.9526, 0.25], ["Se", "8f", 0, 0.3839, 0.5743]], "relaxed_in": "r²SCAN+rVV10", "starting_structure": "a calculated one, made by putting other elements into a structure from the Materials Project or the Crystallography Open Database and relaxing it with the learned potential PET-OMat"}, "ground_state": {"method": "r²SCAN+rVV10", "program": "dft", "energy_above_hull_meV_per_atom": 18, "magnetic_order": "none"}, "notes_on_the_results": {"notes": ["Every transition is moved up by 0.47 eV, which makes the least direct gap 3.02 eV, as in HSE06. The band gap in HSE06 is 2.93 eV, and without phonons nothing is absorbed between the two.", "The transition across r²SCAN+rVV10's least direct gap, at the zone-boundary point k = (0, 1, 0), is weak: its Kane energy 2|p|²/m is 0.81 eV, as a mean over polarisations (2.4 along a, 0.00 along b and 0.00 along c). The first transition at that point whose mean Kane energy is 1 eV or more lies 0.72 eV higher.", "Some polarisation reaches 1 per μm at 3.03 eV, and at 3.53 eV all of them do, a spread of 0.51 eV. By axis, it is first reached at 3.03 eV along a, 3.53 eV along b and 3.36 eV along c.", "Up to 10 eV, the mean ε₂, smoothed by 0.1 eV, has peaks of 6.6 at 4.8 eV and 7.9 at 6.6 eV.", "Sunlight (AM1.5G) offers 2.2 mA/cm² above the band gap of 2.93 eV, of which a film 500 nm thick on a mirror, with no reflection at its front, absorbs 1.5 by direct transitions. With only the radiative loss of a perfect absorber with that gap, a film's efficiency would be 3.6%.", "Spin–orbit coupling, which is left out, narrows the band gap by 0.07 eV, and may move the onsets by as much."]}, "run_times": {"this_property": ["HSE06 single point with band energies (12 atoms, 48 k-points, bands at 1 k-point): 18 s on 16 vCPUs (AMD EPYC).", "r²SCAN+rVV10 single point with independent-particle optics (12 atoms, 81 k-points, 141 bands, k·p interpolation between the k-points): 1.9 min on 4 vCPUs (Intel Xeon).", "r²SCAN+rVV10 single point with independent-particle optics (12 atoms, 81 k-points, 1 k-point for the optics, 37 empty bands): 40 s on 4 vCPUs (Intel Xeon).", "Together these used 15 vCPU-minutes."]}}